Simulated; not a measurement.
{"formula": "AgGaAl2", "space_group": "P4/mmm", "property": "orbital make-up of the electronic states", "method": {"name": "r²SCAN, with Löwdin's projections of the states", "program": "our DFT code", "known_error": "In our tests on 61 crystals, our DFT code and VASP agreed within 0.05 eV on a centre and 1 point on a share nine times in ten, but another choice of orbitals often changes a share by 10 to 60% of itself, and typically moves a centre by 0.1 eV, or by 0.3 for an early metal's d and 0.7 for a metal's p."}, "notes": ["Our DFT code projects the states on free atoms' orbitals, made orthogonal by Löwdin's method, and our own script averages over energy, so counts and shares are approximate.", "A shell's centre is the mean energy of the middle 80% of its filled states, over all its element's atoms, and its marks are the means around their 10% and 90% points. Its count includes its share of the bonds, so a formally empty shell has one too.", "Energies are from the Fermi level, and states are counted down to −12 eV, or −17 for Ga 4s, Ga 4p and Al 3p. A shell may have gaps between its marks, so its centre is a mean and needn't be a level. Weight in a distant band can pull a mark far out, and the centre too.", "Densities of states are of both spins, and are converged to about 5%, except beside narrow peaks and in dips. Those at the Fermi level are averaged over about 0.1 eV, so beside a steep edge they take in its tail.", "The rest of the states lies in shells that aren't named, such as most elements' outer s, or in no orbital, as between the atoms. Most metals' empty p shells aren't projected on, so their neighbours' counts and shares take in part of that weight."], "caution": "The crystal's structure or ground state is in some doubt; see the notes after the results.", "structure": {"cell": {"a": 2.877, "c": 8.025}, "sites": [["Ag", "1a", 0, 0, 0], ["Ga", "1b", 0, 0, 0.5], ["Al", "2h", 0.5, 0.5, 0.2443]], "relaxed_in": "r²SCAN", "starting_structure": "a calculated one from the Alexandria database"}, "values": {"filled_shells": {"Ag 4d": {"electrons_per_atom": 9.7, "centre_eV": -5.91, "lower_mark_eV": -7.1, "upper_mark_eV": -4.5}, "Ga 4s": {"electrons_per_atom": 1.2, "centre_eV": -5.37, "lower_mark_eV": -10.4, "upper_mark_eV": -0.8}, "Ga 4p": {"electrons_per_atom": 1.9, "centre_eV": -4.61, "lower_mark_eV": -9.3, "upper_mark_eV": -1.0}, "Al 3p": {"electrons_per_atom": 2.2, "centre_eV": -4.27, "lower_mark_eV": -8.6, "upper_mark_eV": -0.7}}, "states_at_the_fermi_level_per_eV_per_atom": 0.3, "mean_states_per_eV_per_atom_in_ranges_from_the_fermi_level": {"−1.5 to 0 eV": 0.35, "−0.3 to 0 eV": 0.3, "0 to 0.3 eV": 0.29, "0 to 1.5 eV": 0.32}, "shares_at_the_fermi_level_percent": {"Al 3p": 46, "Ga 4p": 15, "Ga 4s": 10, "Ag 4d": 4, "the rest": 24}, "states_at_the_fermi_level_per_eV_per_atom_of_its_element": {"Ag 4d": 0.054, "Ga 4s": 0.12, "Ga 4p": 0.18, "Al 3p": 0.28}}, "ground_state": {"method": "r²SCAN", "program": "our DFT code", "energy_above_hull_meV_per_atom": 77, "magnetic_order": "none"}, "notes_on_the_results": {"notes": ["Within 1.5 eV of the Fermi level the density of states, per eV and atom and averaged over about 0.1 eV, is highest (0.40) at the upper end of that range. Within 1.5 eV of the Fermi level it is lowest (0.27) at +0.45 eV.", "The remaining notes are on the crystal's structure and ground state.", "Another structure of this formula, one from Alexandria in space group R-3m, lies 31 meV per atom below the crystal."]}, "run_times": {"this_property": ["Our DFT code, r²SCAN single point with density of states (4 atoms, 720 k-points, 4,232-point k-mesh for the density of states): 24 s on 4 vCPUs (Intel Xeon)."]}}